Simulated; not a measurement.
{"formula": "PbCu2O2", "space_group": "C2/c", "property": "each d shell's own U and V, and the gap and moments with them", "method": {"name": "linear response for U and V in r²SCAN, starting from the crystal as relaxed in r²SCAN", "program": "dft", "settings": {"element": "Cu"}, "run_in": "r²SCAN+U+V", "as_run": ["Linear response in the DFT code, in r²SCAN, gives this crystal no U. Cu has a full d shell, with every orbital at least 88% filled, and a full shell barely responds to a shift of its levels, so that a U from it would mean nothing."], "in_general": "U, the repulsion within a d shell, and V, that with the ligands' p shells, come from their occupations' response to shifted levels, self-consistently in r²SCAN, on the ground state's structure and magnetic order. A U belongs to its functional and orbitals, here the 2+ ions'. Gaps missed measured ones by 0.4 eV on average in chlorides, bromides and chalcogenides, and 1 in oxides. MnF₂'s is over 3 eV too narrow. The DFT code calculates the states, their responses and each U and V. Our own scripts take means, gaps and orbitals' shares from its outputs, and the middle of any V that it gives only as a range."}, "values": {"mean_U_by_linear_response_in_r²SCAN_in_eV": null, "mean_V_to_the_ligands_by_linear_response_in_r²SCAN_in_eV": null, "band_gap_by_r²SCAN+U+V_in_eV": null, "band_gap_by_r²SCAN+U_with_its_own_U_and_no_V_in_eV": null, "largest_moment_of_an_atom_by_r²SCAN+U+V_in_μB": null}, "structure": {"cell": {"a": 8.125, "b": 8.349, "c": 6.013, "beta": 132.51}, "sites": [["Pb", "4e", 0, 0.3769, 0.25], ["Cu", "4a", 0, 0, 0], ["Cu", "4c", 0.25, 0.25, 0], ["O", "8f", 0.1709, 0.1803, 0.2074]], "relaxed_in": "r²SCAN", "starting_structure": "a measured one from the Crystallography Open Database"}, "notes_on_the_results": {"notes": ["Linear response in the DFT code, in r²SCAN, gives this crystal no U. Cu has a full d shell, with every orbital at least 88% filled, and a full shell barely responds to a shift of its levels, so that a U from it would mean nothing."]}, "run_times": {"this_calculation": ["r²SCAN+U+V ground state (10 atoms, 2×2×2 k-mesh): 2 s on 16 vCPUs (AMD EPYC)."]}}